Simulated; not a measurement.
{"formula": "RbNa2SbS4", "space_group": "I-42m", "property": "electric field gradients and quadrupole couplings", "method": {"name": "r²SCAN+rVV10", "program": "dft", "known_error": "In our tests on 74 crystals, 83 quadrupole couplings of various elements lay typically 10% from the measured ones, and within 25% four times in five, though small ones can be far off."}, "notes": ["The gradients are for atoms at rest. Vzz is the tensor's principal value of largest size. A coupling is the size of eQVzz/h, for the isotope's tabulated quadrupole moment Q (Stone, IAEA, INDC(NDS)-0833, 2021).", "Spin–orbit coupling is left out, which can move the gradients at and beside Sb. In our tests it moved some heavy elements' by next to nothing, and Bi's in Bi₂Se₃ by over half.", "The remaining notes are on the crystal's structure and ground state.", "The gap in r²SCAN+rVV10 is typically 20 to 30% too narrow, by our tests."], "structure": {"cell": {"a": 7.254, "c": 8.441}, "sites": [["Rb", "2a", 0, 0, 0], ["Na", "4d", 0, 0.5, 0.25], ["Sb", "2b", 0, 0, 0.5], ["S", "8i", 0.1896, 0.1896, 0.3456]], "relaxed_in": "r²SCAN+rVV10", "starting_structure": "a calculated one, made by putting other elements into a structure from the Materials Project or the Crystallography Open Database and relaxing it with the learned potential PET-OMat"}, "values": {"sites": {"Rb": {"Vzz_1e21_V_per_m2": -1.26, "asymmetry": 0.0, "isotope": "87Rb", "quadrupole_coupling_size_MHz": 4.07, "highest_NQR_line_MHz": 2.04}, "Na": {"Vzz_1e21_V_per_m2": 1.49, "asymmetry": 0.0, "isotope": "23Na", "quadrupole_coupling_size_MHz": 3.74, "highest_NQR_line_MHz": 1.87}, "Sb": {"Vzz_1e21_V_per_m2": 0.9, "asymmetry": 0.0, "Vzz_axis": "along c", "isotope": "121Sb", "quadrupole_coupling_size_MHz": 11.9, "highest_NQR_line_MHz": 3.56}, "S": {"Vzz_1e21_V_per_m2": 19.4, "asymmetry": 0.03, "isotope": "33S", "quadrupole_coupling_size_MHz": 32.5, "highest_NQR_line_MHz": 16.2}}}, "ground_state": {"method": "r²SCAN+rVV10", "program": "dft", "energy_above_hull_meV_per_atom": 0, "magnetic_order": "none"}, "notes_on_the_results": {"notes": ["By Löwdin's projections, Sb's p orbital along the axis of Vzz holds 0.83 electrons, and the two across it 0.82 each on average. These counts move charge from anions to cations, so they compare only between sites with like neighbours, and to about 0.03 electron. In our tests an imbalance of under 0.2 electron followed the gradient poorly."]}, "run_times": {"this_property": ["r²SCAN+rVV10 single point with electric field gradients (8 atoms, 192 k-points): 18 s on 4 vCPUs (Intel Xeon).", "r²SCAN+rVV10 single point (8 atoms, 192 k-points): 39 s on 4 vCPUs (Intel Xeon).", "Together these used 3.8 vCPU-minutes."]}}